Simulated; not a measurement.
{"formula": "TaRu3", "space_group": "P-6m2", "property": "plasma frequency and Fermi velocity", "method": {"name": "r²SCAN", "program": "The DFT code and BoltzTraP2 26.3.1", "known_error": "In our tests on 28 metals, its plasma frequencies missed the measured ones by 13% in the median and were mostly too high, most of all in the magnets Fe and FeSn, at 1.7 and 2.6 times the measured."}, "notes": ["BoltzTraP2 interpolated the bands from 305 irreducible k-points. The sums over the Fermi surface are at 300 K, without spin–orbit coupling. The plasma frequency is Drude's, unscreened. All electrons are taken to have one mean free path λ, which isn't calculated. Correlations that make electrons heavier are left out."], "caution": "The crystal's structure or ground state is in some doubt; see the notes after the results.", "structure": {"cell": {"a": 2.754, "c": 8.909}, "sites": [["Ta", "1a", 0, 0, 0], ["Ru", "1b", 0, 0, 0.5], ["Ru", "2h", "1/3", "2/3", 0.2661]], "relaxed_in": "r²SCAN", "starting_structure": "an ordered model of a disordered alloy, made by putting other elements into a structure from the Materials Project or the Crystallography Open Database and relaxing it with the learned potential PET-OMat"}, "values": {"plasma_frequency_eV": 6.17, "rms_fermi_velocity_1e5_m_per_s": 4.78, "resistivity_times_mean_free_path_1e-16_ohm_m2": 7.04, "lowest_plasma_frequency_eV": 4.23, "highest_plasma_frequency_eV": 6.94, "resistivity_times_mean_free_path_along_best_axis_1e-16_ohm_m2": 5.84, "resistivity_times_mean_free_path_along_worst_axis_1e-16_ohm_m2": 12.0}, "ground_state": {"method": "r²SCAN", "program": "dft", "energy_above_hull_meV_per_atom": 311, "magnetic_order": "none"}, "notes_on_the_results": {"notes": ["The plasma frequency is 6.94 eV in the ab plane and 4.23 along c, with a root mean square of 6.17.", "The resistivity times λ is 5.84 × 10⁻¹⁶ Ω m² in the ab plane and 12.0 along c, with a harmonic mean of 7.04.", "The remaining notes are on the crystal's structure and ground state.", "Another structure of this formula, one from the Materials Project in space group Pm-3m, lies 246 meV per atom below the crystal."]}, "run_times": {"this_property": ["r²SCAN single point with band energies, 3 runs (4 atoms, 980 k-points): from 9 s (bands at 132 k-points) to 12 s (bands at 305 k-points) on 4 vCPUs (AMD EPYC), summing to 32 s.", "BoltzTraP2, band interpolation and Boltzmann transport, 2 runs (4 atoms, 9 bands): 13 s (305 irreducible k-points) and 16 s (132 irreducible k-points) on 4 vCPUs (AMD EPYC).", "Together these used 4.1 vCPU-minutes."]}}